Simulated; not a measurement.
{"formula": "Sc2Fe2In", "space_group": "C2/m", "property": "optical response and colour of a metal", "method": {"name": "r²SCAN", "program": "dft", "known_error": "In our tests on 21 metals, its reflectance near 633 nm missed the measured one by 4 percentage points in the median, but by 19 to 28 in copper, TiN and AuAl₂, and in an earlier test by 38 in VN."}, "notes": ["The spectrum is that of independent particles, without local fields or spin–orbit coupling. The free electrons' damping isn't calculated, but taken as 0.1 eV. The transitions between bands are smeared by 0.1 eV, and their lifetimes, which would smooth peaks and dips, are left out.", "A reflectance is a flat surface's at normal incidence, and the colour is that of its mirror reflection in daylight. They and ε are means over polarisations. The film is free-standing and has that mean ε, and the sunlight is AM1.5G. The sphere is far smaller than the wavelength, and a value for a range is a mean over photon energy.", "These are the figures of the magnetic order that is given, and can change much with that order. The plasma energy and colour can be far off if the moments are false.", "The lowest plasmon is taken as the first energy at which ε₁ rises through zero with an ε₂ under 2, or under 5 if that zero is sharp. The strongest peak of energy loss can lie far higher. Over 8 eV ε₁ often grazes zero, so the plasmon can be many eV wide, and another zero could have counted. Its energy hasn't been tested against measurement.", "The remaining notes are on the crystal's structure and ground state.", "r²SCAN puts the magnetic metals Cr, Fe and Co too low in energy beside many of their compounds, so one that has been made can seem unstable, most of all where that element is among its competing phases.", "r²SCAN can give a metal moments that are too large, or that the real one lacks, and can choose the wrong order."], "caution": "The crystal's structure or ground state is in some doubt; see the notes after the results.", "structure": {"cell": {"a": 8.071, "b": 4.609, "c": 5.443, "beta": 119.2}, "sites": [["Sc", "4i", 0.2196, 0, 0.6572], ["Fe", "4i", 0.4166, 0, 0.2521], ["In", "2a", 0, 0, 0]], "relaxed_in": "r²SCAN", "starting_structure": "a guess, made by putting other elements into a structure that a learned potential had relaxed, and scaling its cell"}, "values": {"unscreened_plasma_energy_of_free_electrons_eV": 2.22, "least_unscreened_plasma_energy_over_polarisations_eV": 1.91, "polarisation_of_plasmon_and_onset": "in the direction in which the crystal conducts best", "lowest_plasmon_eV": 13.43, "interband_onset_eV": null, "reflectance_percent": {"450 nm": 47, "550 nm": 51, "633 nm": 52, "650 nm": 53}, "permittivity_at_633_nm": {"ε1": 1.3, "ε2": 20}, "interband_ε2": {"0.5 eV": 54, "0.75 eV": 39, "1 eV": 31, "1.25 eV": 26, "1.5 eV": 24, "2 eV": 19, "3 eV": 14, "5 eV": 7.9}, "colour_CIELAB": {"L*": 76, "a*": 1, "b*": 3, "C*": 3}, "sunlight_absorbed_by_an_opaque_piece_percent": 46, "daylight_through_a_10_nm_film_percent": 26, "width_of_hyperbolic_range_eV": 0.0, "absorption_of_a_small_sphere_in_water_um2_per_um3": {"400 to 700 nm": 15, "700 to 1350 nm": 5.2}, "mean_interband_ε2_from_800_to_2500_nm": 33}, "ground_state": {"method": "r²SCAN", "program": "dft", "energy_above_hull_meV_per_atom": 213, "magnetic_order": "antiferromagnetic", "kind_of_order_is_decided_in_this_method": false}, "notes_on_the_results": {"notes": ["The free electrons' plasma energy is 2.22 eV (2.7 along b, 2.0 at 29° from a and 1.9 at 58° from c). The plasmon is given for light polarised in the direction in which the crystal conducts best. That polarisation's ε₁ first rises through zero at 0.48 eV, but with an ε₂ of 59 that is too damped to count as a plasmon. The lowest zero that is sharp, or has little loss, is the plasmon at 13.43 eV.", "For light polarised in the direction in which the crystal conducts best, the ε₂ of the transitions between bands is already over 1 at 0.3 eV, the lowest energy that is looked at, so no onset is given. A clear window, in which it stays under 1 just above the plasmon, is looked for only where the plasmon lies under 5 eV.", "At 633 nm, by axis, ε is −0.30 + 17i along b, 1.2 + 23i along c and 3.0 + 19i perpendicular to the bc plane. Depending on the polarisation, the reflectance runs from 51 to 55%, a contrast of 5 points by the unrounded values.", "The absorption of a small sphere of it in water has no strong, clear peak between 0.5 and 5 eV, but rises to 60 μm² per μm³ by 5 eV. The sphere's plasmon needs ε₁ near −3.5 and a small ε₂.", "From 2.55 eV to 3.80 eV, ε₁ is negative for one polarisation and positive for another, and that is the widest of several such stretches. But to count as hyperbolic it has to be larger in size than ε₂ in both, and no such range is 0.05 eV wide. Within that stretch it comes nearest at 2.95 eV, where ε is −2.6 + 15i at 4° from c and 2.3 + 13i along b.", "The remaining notes are on the crystal's structure and ground state.", "The crystal's structure is within 0.1 Å of space group R-3m.", "The crystal's relaxation began in space group Immm with 5 atoms in the primitive cell, and didn't keep that symmetry.", "Another structure of this formula, one built by analogy with a form of Sc₂Ni₂In, in space group P4/mbm, lies 58 meV per atom below the crystal.", "The magnetic order is undecided, since the lowest states are too close to rank with confidence."]}, "run_times": {"this_property": ["r²SCAN single point with independent-particle optics (10 atoms, 576 k-points, 144-point k-mesh for the optics, 161 bands, k·p interpolation between the k-points, spin-polarised): 1.8 min on 16 vCPUs (AMD EPYC)."]}}